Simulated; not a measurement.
{"formula": "KBa4U3O12", "space_group": "Im-3m", "property": "refractive index and optical absorption", "method": {"name": "r²SCAN+U by independent particles, moved to HSE06's gap, without excitons, local fields, phonons or spin–orbit coupling", "program": "dft", "known_error": "We have no test on magnets, and in our tests on 54 other crystals with direct gaps over 1.2 eV, it missed the refractive index measured below the gap by 3% on average."}, "notes": ["In a magnet one shift for all transitions is crude, and those within an ion's own shell, which colour many such crystals, are missing. With uranium, spin–orbit coupling could lower the edge by anything from almost nothing to about 1.2 eV, and no value from this spectrum is corrected for that. If p, d or f levels of uranium form a band edge, spin–orbit coupling mixes them, which can brighten a weak or forbidden transition, though not one that parity forbids. r²SCAN+U misplaces the f levels of uranium, so the transitions from or to them are unreliable.", "Spin–orbit coupling, which is left out, splits a partly filled f shell, and may change the gap and this spectrum markedly.", "The onsets share the error of HSE06's gap. We have no test on such magnets, and in our tests on four magnetic dioxides of actinides HSE06 missed the measured gap by 0.3 eV on average.", "The remaining notes are on the crystal's structure and ground state.", "The ground state's moments on uranium are the spins alone, without the orbital moments that spin–orbit coupling brings. The real moments on uranium, and their order, may be quite different, or they may vanish.", "In our tests on UO₂, CeO₂ and CeF₃, the gap in r²SCAN+U was about 1 to 3 eV too narrow (against the measured gaps in Chen and Kaltsoyannis, J. Phys. Chem. C 126, 11426, 2022; Lukens et al., Chemical Science, 2023; and Itoh et al., Journal of Luminescence, 2009).", "With spin–orbit coupling a gap in r²SCAN+U is usually too narrow, so it needn't be nearer the real one than the gap without.", "r²SCAN+U can choose the wrong magnetic order, or give one to a crystal that really has none."], "caution": "The crystal's structure or ground state is in some doubt; see the notes after the results.", "structure": {"cell": {"a": 8.9}, "sites": [["K", "2a", 0, 0, 0], ["Ba", "8c", 0.25, 0.25, 0.25], ["U", "6b", 0, 0.5, 0.5], ["O", "12d", 0.25, 0, 0.5], ["O", "12e", 0.2764, 0, 0]], "relaxed_in": "r²SCAN+U (U = 1 eV on uranium)", "starting_structure": "a calculated one from the Alexandria database"}, "values": {"refractive_index_at_long_wavelengths": 1.94, "electronic_permittivity": 3.78, "refractive_index_at_589_nm": 1.98, "abbe_number": 38, "onset_of_direct_absorption_at_1_per_μm_eV": 4.65, "onset_above_band_gap_eV": 0.82, "onset_of_direct_absorption_at_10_per_μm_eV": 5.91, "direct_absorption_at_589_nm_per_μm": 0, "efficiency_of_an_ideal_solar_cell_0.5_μm_thick_by_direct_absorption_percent": 0.0}, "ground_state": {"method": "r²SCAN+U", "program": "dft", "energy_above_hull_meV_per_atom": 28, "magnetic_order": "antiferromagnetic"}, "notes_on_the_results": {"notes": ["Every transition is moved up by 1.30 eV, which makes the least direct gap 3.84 eV, as in HSE06. That is also its band gap, to within 0.02 eV. The calculated cell, of 40 atoms, is nearly 8 copies of a smaller one, whose bands it folds together, so the least direct gap here may be an indirect gap of that smaller cell.", "The transition across r²SCAN+U's least direct gap is forbidden or nearly so: its Kane energy 2|p|²/m is under 0.01 eV. The first transition at that point whose mean Kane energy is 1 eV or more lies 2.08 eV higher.", "Direct absorption that is under 1 per μm, but can still matter in a thick piece, begins at the least direct gap of 3.84 eV.", "Up to 11 eV, the mean ε₂, smoothed by 0.1 eV, has a peak of 8.0 at 8.8 eV.", "The remaining notes are on the crystal's structure and ground state.", "The ground state's band edges weren't searched for again with spin–orbit coupling, so its gap with that may be too wide."]}, "run_times": {"this_property": ["HSE06 single point with band energies, 2 runs (40 atoms, 3×3×3 k-mesh, bands at 3 k-points, spin-polarised): 7.2 to 11 min each on 32 vCPUs (Intel Xeon).", "PBEsol+U single point, 2 runs (40 atoms, 4 k-points, spin-polarised): 34 to 40 s each on 4 vCPUs (Intel Xeon).", "PBEsol+U search for the lowest filling of the orbitals (40 atoms, 4 k-points, spin-polarised, light settings): 2.5 min on 4 vCPUs (Intel Xeon).", "r²SCAN+U single point with independent-particle optics, 2 runs (40 atoms, 54 k-points, spin-polarised): 61 s (1 k-point for the optics, 180 empty bands) and 48 min (252 empty bands, k·p interpolation between the k-points) on 16 vCPUs (Intel Xeon).", "Together these used 23 vCPU-hours."]}}